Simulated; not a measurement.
{"reaction": "Ta(NtBu)(NEt2)3 + H2O → Ta(NtBu)(NEt2)2(OH) + HNEt2", "what": "Exchange of NEt2 in (tert-butylimido)tris(diethylamido)tantalum (TBTDET) with H2O, in the gas", "ligands": {"NtBu": "tert-butylimido", "NEt2": "diethylamido", "OH": "hydroxo"}, "about": "Each species is calculated as one uncharged molecule in vacuum, in its lowest form found, whatever its form in a real solid, liquid or vapour. Molecules are chosen to fill series, and some have never been made.", "series": ["Exchange of X in Ta(NtBu)X3 with H2O, in the gas", "Exchange of NEt2 in Ta(NtBu)(NEt2)3 with a co-reactant, in the gas"], "method": {"program": "The DFT code, in Gaussian basis sets, with all electrons and scalar relativity (X2C).", "structures": "Shapes, conformers and spins were searched with the learned potential OrbMol-v2. The lowest few of each spin were then relaxed in PBE0-D3(BJ), which also gave the harmonic vibrations. That used x2c-TZVPPall on C and H, and the energies' basis on other atoms.", "energies": "Single points on those structures, each with a search for lower electronic states, in x2c-TZVPPall (quadruple zeta from K on) with added diffuse functions, and with no counterpoise correction. Open shells are unrestricted, and so is a singlet where that lowers it. Each species has the spin that is lowest in ωB97M-V, which is the main method. ωB97M(2) is a double hybrid.", "thermal_terms": "An ideal gas at 1 bar, of rigid rotors with PBE0-D3(BJ)'s unscaled harmonic vibrations. The entropy of modes under about 100 cm⁻¹ is damped by Grimme's formula. Only one conformer counts, so entropies and free energies of floppy molecules are rough. All the methods share these terms, and the spin–orbit shift.", "charges_and_bond_orders": "Intrinsic charges and spin populations come from the DFT code's own form of intrinsic atomic orbitals, and bond orders are Wiberg–Mayer indices in similar orbitals.", "spin_orbit_coupling": "Its shift is that of self-consistent two-component PBE0, in a triple-zeta basis with spin–orbit core potentials on heavy atoms. A light degenerate radical has its first-order lowering instead, and a free F, Cl or Br atom has its hydride's shift plus that lowering (an atom's from the DFT code's built-in PBE atom)."}, "check_against_measurements": "This reaction counts as unchecked, as the check had too few cases like it. On 30 measured exchange enthalpies (nearly all the mean, per ligand, of replacing all of a centre's halides, methyls or hydrides with HF or water), ωB97M-V is off by a mean of 5 kJ/mol (11%), and passes the marks that were set beforehand.", "check_of_the_search": "Of 139 random reactions that were searched again, with 2.5 times the effort and other random starts, 0 of 263 species and 2 of 32 saddles came out over 4 kJ/mol lower. The largest fall in a barrier was 41 kJ/mol (13%). The reaction enthalpies moved by a mean of 0.1 kJ/mol (0.04%). That leaves out 1 whose repeat hadn't ended.", "products_less_reactants": {"enthalpy_at_298_K_kJ_per_mol": {"ωB97M-V": -50.4, "PBE0-D3(BJ)": -47.3, "r²SCAN-D4": -55.3, "ωB97M(2)": -45.7}, "agreement": "The 4 values agree on its sign. They span 10 kJ/mol, or 19% of ωB97M-V's.", "its_parts_kJ_per_mol": {"ωB97M-V electronic energy": -52.4, "spin–orbit shift": 0.5, "PBE0-D3(BJ) zero-point energy": 5.6, "heating to 298 K": -4.1}, "PBE0-D3(BJ)_entropy_at_298_K_J_per_mol_K": 47, "ωB97M-V_Gibbs_energy_at_1_bar_kJ_per_mol": {"298 K": -64, "500 K": -76, "700 K": -88}, "D3(BJ)_dispersion's_part_of_PBE0's_value_kJ_per_mol": 27.6}, "barrier": {"path": "One step, in the reactant's spin, in which one molecule of the co-reactant binds to the centre, and passes a hydrogen to the leaving ligand's donor atom. No other mechanism was searched, and one may be faster. Any complex of the two reactants isn't calculated here. Where a Lewis acid meets a base such as NH3 or H2O, the barrier from their complex can be higher by 100 kJ/mol or more.", "search": "It's the lowest found in 48 tries with the learned potential OrbMol-v2, refined in PBE0-D3(BJ). Only the potential's own saddle, which lies close by, was followed downhill to both sides.", "check_against_measurements": "This kind of step is unchecked, as the check had no such case. A check on 9 measured activation energies (of β-hydride elimination from alkyls of B, Al and Ga, and of the decay of SiH4, Si2H6 and GeH4) missed its marks, as only 5 gave a saddle in PBE0. With ωB97M-V added for such saddles, 9 of the same cases give one, and ωB97M-V is off by a mean of 10 kJ/mol (6.3%), and most on Si2H6, whose saddle lies under its products. Its changes between like molecules are 83% off, and too few are clear for a verdict.", "notes": ["The saddle lies below the separate reactants, which first bind to each other."], "from_the_separate_reactants_to_the_saddle_without_tunnelling": {"enthalpy_at_298_K_kJ_per_mol": {"ωB97M-V": -7.6, "PBE0-D3(BJ)": -10.4, "r²SCAN-D4": -17.4, "ωB97M(2)": -7.6}, "agreement": "The 4 values agree on its sign. They span 10 kJ/mol, or 127% of ωB97M-V's.", "its_parts_kJ_per_mol": {"ωB97M-V electronic energy": -3.2, "spin–orbit shift": 0.6, "PBE0-D3(BJ) zero-point energy": 1.5, "heating to 298 K": -6.6}, "PBE0-D3(BJ)_entropy_at_298_K_J_per_mol_K": -175, "ωB97M-V_Gibbs_energy_at_1_bar_kJ_per_mol": {"298 K": 44, "500 K": 79, "700 K": 112}, "D3(BJ)_dispersion's_part_of_PBE0's_value_kJ_per_mol": -18.8}, "saddle_in_PBE0-D3(BJ)": {"imaginary_wavenumber_cm⁻¹": 807, "breaking": [{"bond": "O–H", "length_Å": 1.142, "order": 0.47}, {"bond": "Ta–N", "length_Å": 2.174, "order": 0.56}], "forming": [{"bond": "N–H", "length_Å": 1.366, "order": 0.37}, {"bond": "Ta–O", "length_Å": 2.297, "order": 0.31}], "moving_hydrogen's_intrinsic_charge_e": 0.33, "centre's_intrinsic_charge_e": 1.41, "atoms_Å": "Ta 0.000 0.000 0.000; C 2.069 3.118 1.235; C 1.262 2.099 2.040; C 2.207 1.278 2.919; C 0.258 2.836 2.927; N 0.569 1.239 1.130; H 2.792 2.607 0.595; H 2.611 3.800 1.895; H 1.404 3.709 0.601; H 2.745 1.922 3.620; H 2.937 0.750 2.305; H 1.647 0.539 3.494; H -0.363 2.124 3.474; H -0.396 3.466 2.324; H 0.773 3.471 3.652; C 3.837 -0.816 0.001; C 2.548 -1.603 0.184; N 1.472 -1.178 -0.692; C 1.633 -1.573 -2.077; C 1.291 -3.034 -2.336; H 3.653 0.248 0.160; H 4.248 -0.938 -1.002; H 4.597 -1.148 0.712; H 2.210 -1.503 1.219; H 2.754 -2.673 0.042; H 2.660 -1.378 -2.414; H 1.004 -0.933 -2.699; H 1.909 -3.706 -1.738; H 1.448 -3.287 -3.388; H 0.247 -3.239 -2.089; C -2.558 -0.486 2.903; C -1.154 -1.030 2.685; N -0.834 -1.275 1.291; C -1.254 -2.593 0.843; C -0.327 -3.712 1.293; H -2.779 -0.393 3.969; H -3.312 -1.141 2.461; H -2.656 0.500 2.447; H -1.034 -1.956 3.261; H -0.432 -0.318 3.086; H -2.279 -2.799 1.183; H -1.302 -2.610 -0.249; H -0.241 -3.750 2.380; H -0.701 -4.682 0.955; H 0.669 -3.562 0.878; C -2.587 2.577 0.220; C -2.967 1.282 -0.462; N -1.820 0.598 -1.029; C -2.202 -0.540 -1.858; C -2.701 -0.160 -3.243; H -3.470 3.057 0.645; H -2.132 3.272 -0.490; H -1.867 2.397 1.018; H -3.693 1.499 -1.255; H -3.478 0.621 0.252; H -1.327 -1.197 -1.996; H -2.949 -1.152 -1.336; H -2.962 -1.052 -3.816; H -3.590 0.470 -3.185; H -1.930 0.386 -3.788; O 0.289 1.219 -1.926; H -0.831 1.254 -1.706; H 0.735 2.046 -1.742"}}, "rates": {"method": "Transition-state theory for this one path, with no tunnelling or recrossing, for a free precursor molecule in 100 Pa of the co-reactant. It's capped where the step or its reverse would outrun the collisions of hard spheres 5 Å across. Where the two bind by over about 90 kJ/mol, most of the precursor can be held as their complex, and reacts more slowly than this. It's the forward rate alone, in the high-pressure limit, so a small molecule at a reactor's pressure can be far slower, and a surface far faster. The rates aren't checked against measurements, and an error of 10 kJ/mol changes one 8-fold at 300 °C. The methods share their entropies, whose error can be tenfold too, and isn't in the spread.", "200 °C": {"log10_of_the_rate_per_s": {"ωB97M-V": 1.8, "PBE0-D3(BJ)": 2.1, "r²SCAN-D4": 2.9, "ωB97M(2)": 1.8}, "spread_across_methods_in_powers_of_ten": 1.1, "in_ωB97M-V": {"set_by": "the saddle", "ΔH_kJ_per_mol": -8, "log10_of_the_prefactor_of_exp(−ΔH/RT)_per_s": 0.9}}, "300 °C": {"log10_of_the_rate_per_s": {"ωB97M-V": 1.8, "PBE0-D3(BJ)": 2.0, "r²SCAN-D4": 2.7, "ωB97M(2)": 1.8}, "spread_across_methods_in_powers_of_ten": 0.9, "in_ωB97M-V": {"set_by": "the saddle", "ΔH_kJ_per_mol": -7, "log10_of_the_prefactor_of_exp(−ΔH/RT)_per_s": 1.1}}, "400 °C": {"log10_of_the_rate_per_s": {"ωB97M-V": 1.8, "PBE0-D3(BJ)": 2.0, "r²SCAN-D4": 2.5, "ωB97M(2)": 1.8}, "spread_across_methods_in_powers_of_ten": 0.8, "in_ωB97M-V": {"set_by": "the saddle", "ΔH_kJ_per_mol": -7, "log10_of_the_prefactor_of_exp(−ΔH/RT)_per_s": 1.3}}}, "species": [{"species": "Ta(NtBu)(NEt2)3", "name": "(tert-butylimido)tris(diethylamido)tantalum (TBTDET)", "formula": "C16H39N4Ta", "spin": "singlet", "starts_relaxed": {"by the learned potential": 68, "by DFT, until clearly higher": 2}, "in_PBE0-D3(BJ)": {"bonds_to_the_centre": [{"ligand": "NtBu", "count": 1, "distances_Å": {"Ta–N": 1.771}, "bond_order": 2.03, "relaxed_force_constant_N_per_m": 733, "ligand's_intrinsic_charge_e": -0.42}, {"ligand": "NEt2", "count": 2, "distances_Å": {"Ta–N": 1.992}, "bond_order": 0.95, "relaxed_force_constant_N_per_m": 332, "ligand's_intrinsic_charge_e": -0.3}, {"ligand": "NEt2", "count": 1, "distances_Å": {"Ta–N": 2.004}, "bond_order": 0.91, "relaxed_force_constant_N_per_m": 311, "ligand's_intrinsic_charge_e": -0.33}], "angles_degrees": {"N–Ta–N": [108, 110, 111]}, "centre's_charge_e": {"intrinsic": 1.37, "Bader": 2.55}, "dipole_moment_D": 1.63, "highest_filled_level_eV": -5.66, "orbital_gap_eV": 5.39, "zero_point_energy_kJ_per_mol": 1424.6, "entropy_at_298_K_J_per_mol_K": 795, "strongest_harmonic_infrared_bands_[cm⁻¹,km/mol]": [[1344, 386], [2990, 181], [3048, 213], [3124, 280], [3131, 226]], "atoms_Å": "Ta 0.000 0.000 0.000; C 0.859 3.814 0.607; C 1.082 2.603 1.514; C 2.575 2.450 1.807; C 0.326 2.798 2.829; N 0.607 1.427 0.855; H 1.384 3.675 -0.340; H 1.225 4.729 1.078; H -0.203 3.936 0.391; H 2.962 3.328 2.331; H 3.136 2.329 0.879; H 2.749 1.569 2.427; H 0.470 1.935 3.481; H -0.743 2.910 2.643; H 0.680 3.690 3.352; C 3.191 -0.200 -2.725; C 2.830 -0.259 -1.249; N 1.523 -0.829 -0.982; C 1.363 -2.220 -1.364; C 2.277 -3.186 -0.627; H 2.442 0.367 -3.283; H 3.264 -1.193 -3.172; H 4.158 0.290 -2.857; H 2.834 0.750 -0.838; H 3.611 -0.812 -0.710; H 1.492 -2.342 -2.449; H 0.325 -2.518 -1.166; H 3.327 -3.011 -0.868; H 2.044 -4.217 -0.901; H 2.152 -3.075 0.452; C -1.824 -0.484 3.474; C -0.622 -1.138 2.808; N -0.742 -1.251 1.367; C -1.680 -2.260 0.907; C -1.244 -3.695 1.169; H -1.672 -0.410 4.553; H -2.741 -1.053 3.310; H -1.972 0.521 3.077; H -0.449 -2.126 3.254; H 0.269 -0.548 3.024; H -2.673 -2.095 1.346; H -1.831 -2.130 -0.173; H -1.163 -3.902 2.236; H -1.971 -4.396 0.753; H -0.272 -3.895 0.715; C -2.804 2.047 0.117; C -2.285 1.721 -1.269; N -1.440 0.540 -1.285; C -1.562 -0.240 -2.501; C -1.001 0.442 -3.739; H -3.430 2.942 0.095; H -1.976 2.226 0.805; H -3.396 1.218 0.511; H -1.758 2.595 -1.674; H -3.140 1.544 -1.934; H -1.044 -1.199 -2.372; H -2.619 -0.495 -2.668; H -1.112 -0.195 -4.620; H -1.518 1.382 -3.938; H 0.059 0.660 -3.599"}}, {"species": "H2O", "name": "water", "formula": "H2O", "smiles": "O", "spin": "singlet"}, {"species": "Ta(NtBu)(NEt2)2(OH)", "name": "(tert-butylimido)bis(diethylamido)(hydroxo)tantalum", "formula": "C12H30N3OTa", "spin": "singlet", "starts_relaxed": {"by the learned potential": 60, "by DFT, until clearly higher": 2}, "in_PBE0-D3(BJ)": {"bonds_to_the_centre": [{"ligand": "NtBu", "count": 1, "distances_Å": {"Ta–N": 1.767}, "bond_order": 2.05, "relaxed_force_constant_N_per_m": 753, "ligand's_intrinsic_charge_e": -0.42}, {"ligand": "NEt2", "count": 2, "distances_Å": {"Ta–N": 1.983}, "bond_order": 0.96, "relaxed_force_constant_N_per_m": 346, "ligand's_intrinsic_charge_e": -0.29}, {"ligand": "OH", "count": 1, "distances_Å": {"Ta–O": 1.928}, "bond_order": 0.88, "relaxed_force_constant_N_per_m": 346, "ligand's_intrinsic_charge_e": -0.43}], "angles_degrees": {"N–Ta–N": [106, 107, 111], "N–Ta–O": [109, 110, 115]}, "centre's_charge_e": {"intrinsic": 1.45, "Bader": 2.61}, "dipole_moment_D": 0.59, "highest_filled_level_eV": -5.88, "orbital_gap_eV": 5.58, "zero_point_energy_kJ_per_mol": 1094.4, "entropy_at_298_K_J_per_mol_K": 698, "strongest_harmonic_infrared_bands_[cm⁻¹,km/mol]": [[1349, 391], [3019, 143], [3042, 143], [3122, 206], [3129, 211]], "atoms_Å": "Ta 0.000 0.000 0.000; C -1.040 -2.400 2.904; C -1.546 -2.381 1.462; C -1.246 -3.722 0.794; C -3.054 -2.130 1.449; N -0.889 -1.336 0.739; H -1.525 -3.191 3.480; H -1.245 -1.443 3.388; H 0.038 -2.569 2.922; H -0.170 -3.909 0.785; H -1.602 -3.719 -0.238; H -1.736 -4.540 1.327; H -3.583 -2.914 1.996; H -3.425 -2.113 0.423; H -3.282 -1.169 1.914; C -1.216 3.676 -0.530; C -0.850 2.451 -1.352; N -1.356 1.207 -0.796; C -2.763 0.963 -1.050; C -3.012 0.299 -2.395; H -0.825 4.585 -0.993; H -0.801 3.591 0.475; H -2.299 3.785 -0.443; H 0.246 2.400 -1.418; H -1.192 2.574 -2.388; H -3.320 1.906 -0.996; H -3.153 0.326 -0.255; H -2.523 -0.677 -2.427; H -4.081 0.156 -2.570; H -2.616 0.899 -3.217; C 2.423 -2.912 -1.121; C 1.249 -2.217 -1.792; N 1.121 -0.823 -1.412; C 1.969 0.087 -2.164; C 1.451 0.398 -3.560; H 2.294 -2.905 -0.037; H 3.368 -2.414 -1.350; H 2.503 -3.950 -1.453; H 1.346 -2.301 -2.882; H 0.326 -2.732 -1.525; H 2.072 1.027 -1.604; H 2.990 -0.312 -2.223; H 0.456 0.844 -3.506; H 1.378 -0.506 -4.167; H 2.117 1.093 -4.077; O 1.112 1.015 1.205; H 1.300 0.922 2.135"}}, {"species": "HNEt2", "name": "diethylamine", "formula": "C4H11N", "smiles": "CCNCC", "spin": "singlet"}], "run_times": ["search over shapes, conformers and spins, with the learned potential OrbMol-v2, 4 runs (3 to 60 atoms): 13 to 1,155 s each on 4 vCPUs (AMD EPYC, Intel Xeon).", "PBE0-D3(BJ) relaxations and vibrations, in the DFT code, 2 runs (47 to 60 atoms): 495 to 1,046 s each on 32 vCPUs (AMD EPYC).", "single points in four functionals, with PBE0's charges and bond orders, in the DFT code, 3 runs (47 to 63 atoms): 180 to 383 s each on 32 vCPUs (AMD EPYC).", "PBE0-D3(BJ) relaxations and vibrations, in the DFT code, 2 runs (3 to 16 atoms): 7 to 40 s each on 4 vCPUs (AMD EPYC).", "single points in four functionals, with PBE0's charges and bond orders, in the DFT code, 2 runs (3 to 16 atoms): 13 to 66 s each on 4 vCPUs (AMD EPYC).", "PBE0 single points without and with spin–orbit coupling, in the DFT code, 2 runs (60 to 63 atoms): 27 to 28 s each on 32 vCPUs (AMD EPYC).", "PBE0 single points without and with spin–orbit coupling, in the DFT code, 2 runs (3 to 16 atoms): 3 to 6 s each on 4 vCPUs (AMD EPYC).", "PBE0 single points without and with spin–orbit coupling, in the DFT code (47 atoms): 24 s on 16 vCPUs (AMD EPYC).", "search for the saddle point, with the learned potential OrbMol-v2 (63 atoms): 4,357 s on 4 vCPUs (AMD EPYC).", "PBE0-D3(BJ) saddle search and vibrations, in the DFT code (63 atoms): 661 s on 32 vCPUs (AMD EPYC)."]}